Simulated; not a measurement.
{"formula": "KCoAu3(CN)6", "space_group": "P312", "property": "magnetic ground state among collinear orders", "method": {"name": "r²SCAN", "program": "dft", "known_error": "On insulators without a U in our tests, it told rightly whether a magnet has a net moment or is an antiferromagnet in 124 of 135, missed measured ordered moments by 0.4 μB on average, and gave an order to 9 of 22 that really have none. Its competing phases and elements may have used any of our builds. Put on one zero, their energies agreed within 0.13 meV per atom in nine of ten, but about one magnetic run in fifty ended in another state."}, "notes": ["The moments are spins alone, and a site's is that within a sphere whose radius is about 0.4 of its atom's shortest bond.", "The values with spin–orbit coupling rest on a further run, with no atom moved and the spins started along c. All the others leave it out.", "r²SCAN puts the magnetic metals Cr, Fe and Co too low in energy beside many of their compounds, so this crystal's energy above the hull may be too high."], "caution": "Some of these results are doubtful; see the notes after them.", "structure": {"cell": {"a": 6.822, "c": 7.734}, "sites": [["K", "1a", 0, 0, 0], ["Co", "1c", "1/3", "2/3", 0], ["Au", "3k", 0.8288, 0.1712, 0.5], ["C", "6l", 0.3401, 0.0128, 0.7147], ["N", "6l", 0.0855, 0.4203, 0.8388]], "relaxed_in": "r²SCAN", "starting_structure": "a measured one from the Crystallography Open Database"}, "values": {"magnetic_order": "ferromagnetic", "kind_of_order_is_decided_in_this_method": false, "net_moment_μB_per_formula_unit": 3.0, "magnetisation_T": 0.11, "site_moments_μB": {"Co": 2.62}, "with_spin_orbit": {"sizes_of_spin_moments_μB": {"Co": 2.61}, "net_spin_moment_μB_per_formula_unit": 3.0}, "without_it_on_the_same_k_points": {"sizes_of_spin_moments_μB": {"Co": 2.62}, "net_spin_moment_μB_per_formula_unit": 3.0}, "list_of_orders": [{"order": "spins opposed in 2/3 of the Co–Co pairs at 6.82 Å and none at 7.73 Å", "energy_meV_per_magnetic_atom": -0.1}, {"order": "spins opposed in none of the Co–Co pairs at 6.82 Å and all at 7.73 Å", "energy_meV_per_magnetic_atom": -0.1}, {"order": "parallel spins", "energy_meV_per_magnetic_atom": 0}, {"order": "spins opposed in 2/3 of the Co–Co pairs at 6.82 Å and all at 7.73 Å", "energy_meV_per_magnetic_atom": 0.2}]}, "ground_state": {"method": "r²SCAN", "program": "dft", "energy_above_hull_meV_per_atom": 235}, "notes_on_the_results": {"notes": ["By their coarse meshes of k-points, the list's energies can be several meV off.", "The lowest orders that were compared lie within 1 meV per magnetic atom of each other, so in this method the crystal would order only below about 10 K, if at all, unless other pairs of spins couple more strongly.", "The magnetic order is undecided, since the lowest states are too close to rank with confidence. One of them has opposed spins and no net moment, and the values are for another.", "No state is clearly lower than this one, of those found from 15 collinear starts. The list's distances and energies, per Co, are from rougher runs with fewer k-points, on one structure close to the final one. With the two compared states relaxed and with the full k-points, the best other state lies 0.1 meV per Co lower. That is so slight that parallel spins are shown by convention. In the rougher runs, an opposed order at −0.1 meV per Co has a gap in r²SCAN that is 0.17 eV wider than parallel spins'.", "Without a U, the gap in r²SCAN of a compound with moments on an open d shell can be several times too narrow."]}}